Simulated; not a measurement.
{"formula": "TlHgO(PO4)", "space_group": "C2/c", "property": "orbital make-up of the electronic states", "method": {"name": "r²SCAN, with Löwdin's projections of the states", "program": "our DFT code", "known_error": "In our tests on 61 crystals, our DFT code and VASP agreed within 0.05 eV on a centre and 1 point on a share nine times in ten, but another choice of orbitals often changes a share by 10 to 60% of itself, and typically moves a centre by 0.1 eV, or by 0.3 for an early metal's d and 0.7 for a metal's p."}, "notes": ["Our DFT code projects the states on free atoms' orbitals, made orthogonal by Löwdin's method, and our own script averages over energy, so counts and shares are approximate.", "A shell's centre is the mean energy of the middle 80% of its filled states, over all its element's atoms, and its marks are the means around their 10% and 90% points. Its count includes its share of the bonds, so a formally empty shell has one too.", "What a shell has below the lowest energy that is counted, as in the 2s bands of N, O and F, is left out, so its count can be short.", "Energies are from the valence-band top, and states are counted down to −12 eV, or −17 for Tl 6s and Hg 5d. A shell may have gaps between its marks, so its centre is a mean and needn't be a level. Weight in a distant band can pull a mark far out, and the centre too.", "The shares of the highest filled and the lowest empty state are means over any states that are degenerate with them. Those within 0.3 eV can differ, since a flatter band nearby can outweigh that state.", "These states are calculated without spin–orbit coupling, which would split Hg 5d and Tl 6p.", "The remaining notes are on the crystal's structure and ground state.", "The gap in r²SCAN is typically 20 to 30% too narrow, by our tests."], "caution": "Some of these results are doubtful; see the notes after them.", "structure": {"cell": {"a": 7.344, "b": 8.87, "c": 7.465, "beta": 114.19}, "sites": [["Tl", "4a", 0, 0, 0], ["Hg", "4e", 0, 0.3382, 0.25], ["P", "4e", 0, 0.6692, 0.25], ["O", "4e", 0, 0.1055, 0.25], ["O", "8f", 0.0986, 0.233, 0.6443], ["O", "8f", 0.1556, 0.4404, 0.8989]], "relaxed_in": "r²SCAN", "starting_structure": "a calculated one from the Alexandria database"}, "values": {"filled_shells": {"Tl 6s": {"electrons_per_atom": 0.7, "centre_eV": -5.79, "lower_mark_eV": -8.2, "upper_mark_eV": -2.6}, "Tl 6p": {"electrons_per_atom": 0.7, "centre_eV": -4.28, "lower_mark_eV": -7.4, "upper_mark_eV": -1.6}, "Hg 5d": {"electrons_per_atom": 9.8, "centre_eV": -5.0, "lower_mark_eV": -6.2, "upper_mark_eV": -2.8}, "P 3p": {"electrons_per_atom": 1.1, "centre_eV": -5.0, "lower_mark_eV": -6.6, "upper_mark_eV": -2.8}, "O 2p": {"electrons_per_atom": 5.0, "centre_eV": -2.83, "lower_mark_eV": -6.6, "upper_mark_eV": -0.6}}, "shares_within_0.3_eV_of_the_valence_band_top_percent": {"O 2p": 88, "Hg 5d": 7, "the rest": 4}, "shares_within_0.3_eV_of_the_conduction_band_bottom_percent": {"Tl 6s": 32, "O 2p": 18, "Hg 5d": 2, "Tl 6p": 1, "the rest": 47}, "shares_of_the_highest_filled_state_percent": {"O 2p": 87, "Hg 5d": 5, "Tl 6s": 1, "the rest": 7}, "shares_of_the_lowest_empty_state_percent": {"Tl 6s": 32, "O 2p": 15, "Hg 5d": 3, "the rest": 49}}, "ground_state": {"method": "r²SCAN", "program": "our DFT code", "energy_above_hull_meV_per_atom": 7, "magnetic_order": "none"}, "notes_on_the_results": {"notes": ["The rest of the states lies in shells that aren't named, such as most elements' outer s, or in no orbital, as between the atoms. At the conduction-band bottom it is so large that the named shells are a poor description. Most metals' empty p shells aren't projected on, so their neighbours' counts and shares take in part of that weight."]}, "run_times": {"this_property": ["Our DFT code, r²SCAN single point with density of states (16 atoms, 100 k-points, 968-point k-mesh for the density of states): 54 s on 16 vCPUs (Intel Xeon)."]}}